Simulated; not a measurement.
{"material": "PbHfO₃/Ba₀.₅Sr₀.₅Sn₀.₅Ti₀.₅O₃ on PbHfO₃(001)", "family": "junctions of perovskite oxides", "design": {"substrate": "PbHfO3", "face": "001", "first": "PbHfO3", "second": "Ba0.5Sr0.5Sn0.5Ti0.5O3"}, "junction": "PbHfO₃/Ba₀.₅Sr₀.₅Sn₀.₅Ti₀.₅O₃ on PbHfO₃(001)", "structure": "perovskite", "substrate": "PbHfO₃", "face": "(001)", "method": {"program": "dft", "version": "0.2.0 for most permittivities and relaxations of superlattices", "settings": "PAW at 520 eV. Each layer is relaxed in r²SCAN as a strained bulk crystal. Its band edges are those of a dielectric-dependent hybrid, which is PBE0 with its share of exact exchange set once to the inverse of the layer's electronic permittivity in r²SCAN. r²SCAN adds the shifts from a finer k-mesh and from spin–orbit coupling. The potentials at the atoms of an r²SCAN superlattice line up the two layers, whose middles are held while the interfaces relax, and the barriers are the mean of its two interfaces'."}, "check_against_measurements": {"summary": "The barrier for holes was compared with five measured junctions (Schafranek et al., 2011; Treske et al., 2015; Baniecki et al., 2017; Kim et al., 2019; Hoffmann et al., 2026), which are too few for a verdict. Two of the five are photoemission values that their authors think 0.3 and 0.4 eV too small, and two more junctions were left out since laboratories disagree. Its mean error was 0.58 eV in a value, more than the measured values' mean size of 0.34 eV, and 0.43 eV in a change between two junctions, which beats predicting no change (0.73 eV) only through one of the five. Two barriers calculated as 1.1 eV were measured as 0.16 and 0.30 eV, and one calculated as −0.54 eV as 0.15 eV. HSE06, which hadn't been chosen beforehand, did better on the same five, with 0.37 eV in a value and 0.16 eV in a change. The barrier for electrons did worse than predicting no change, with a mean error of 1.2 eV on six junctions, whose values were derived from valence offsets and gaps, or from tunnelling fits that their authors call underestimates (Kim et al., 2017 and 2019; Cho et al., 2021). Alloys and the gaps are unchecked.", "properties": {"barrier for holes": {"bar": "missed, with too few cases, an error in a change of 0.43 eV, against a bar of 0.35 and 0.73 for predicting no change, and an error in a value of 0.58 eV, against a bar of 0.17", "least_change_taken_as_resolved": "0.75 eV"}}, "failed": {"barrier for electrons": "an error in a change of 0.83 eV, against a bar of 0.13 and 0.27 for predicting no change"}}, "warnings": "An alloy is one small ordered cell, the interfaces are undoped, and the atoms don't vibrate. Whether a layer could be grown, or would relax its strain, separate or take another structure, is untested. Each bulk layer keeps a centre of inversion, so a ferroelectric is calculated unpolarised. The superlattice's free planes can polarise. In five junctions with a titanate, barring their moves in the plane changed the r²SCAN line-up by up to 0.05 eV. Relaxed in the DFT code's r²SCAN, eleven alloys' lattice constants lay from 0.1% below to 0.8% above the interpolated ones, so an alloy's strains can be out by that much. Two B cations in equal amounts are in rock-salt order, whose gap may be far from a random alloy's. The layers share an AO plane at one interface and a BO₂ plane at the other, and the barriers are the mean of the two. Those planes leave no charge even where the cations' valences differ, so any electron gas is left out.", "definitions": "The barrier for electrons is the second layer's conduction edge less the first's, and that for holes is the first's valence edge less the second's. Of the four methods, the last is the result, and the only one that the check against measurements speaks of. The substrate only sets the lattice in the plane. Strain is positive under tension, against a lattice that in an alloy is interpolated linearly between calculated ones.", "barriers_from_the_first_layer_into_the_second_eV": {"r²SCAN": {"electrons": -0.268, "holes": 0.405}, "HSE06": {"electrons": -0.01, "holes": 0.731}, "dielectric-dependent hybrid": {"electrons": 0.08, "holes": 0.87}, "that hybrid with spin–orbit coupling": {"electrons": 0.448, "holes": 0.857}}, "calculated_alignment": "straddling (type I)", "layers": [{"material": "PbHfO₃", "is_an_ordered_model_of_an_alloy": false, "strains_along_the_cell_vectors_in_the_plane_percent": [0.0, 0.0], "principal_strains_in_the_plane_percent": [0.0, 0.0], "strain_along_the_growth_percent": -0.1, "mean_bonds_A": {"Hf–O": 2.089}, "mean_B_O_B_angles_degrees": {"in the plane": 159.4, "across the plane": 159.1}, "electronic_permittivity_r2scan": 5.77, "share_of_exact_exchange": 0.173, "orbitals_of_the_edges_r2scan": {"valence": {"O 2p": 0.765, "Pb 6s": 0.226}, "conduction": {"O 2s": 0.151, "O 2p": 0.065, "Hf 5s": 0.009, "Hf 6s": 0.007, "Hf 5d": 0.074, "Pb 6p": 0.692}}, "gap_eV": {"r²SCAN": 3.124, "HSE06": 3.696, "dielectric-dependent hybrid": 3.843, "that hybrid with spin–orbit coupling": 3.484}, "structure_before_relaxing_A": {"symbols": ["O", "O", "O", "O", "O", "O", "O", "O", "O", "O", "O", "O", "Hf", "Hf", "Hf", "Hf", "Pb", "Pb", "Pb", "Pb"], "cell": [[5.814, 0.0, 0.0], [0.0, 5.814, 0.0], [0.0, 0.0, 8.222]], "positions": [[1.30815, 1.59885, -0.205556], [4.21515, 1.30815, 0.205556], [1.59885, 4.50585, -0.205556], [4.50585, 4.21515, 0.205556], [0.290692, 0.0, 2.0555], [2.616308, 2.907, 2.0555], [1.30815, 1.59885, 4.316556], [4.21515, 1.30815, 3.905444], [1.59885, 4.50585, 4.316556], [4.50585, 4.21515, 3.905444], [-0.290692, 0.0, 6.1665], [3.197692, 2.907, 6.1665], [0.0, 0.0, 0.0], [2.907, 2.907, 0.0], [0.0, 0.0, 4.111], [2.907, 2.907, 4.111], [2.907, 0.0, 2.0555], [0.0, 2.907, 2.0555], [2.907, 0.0, 6.1665], [0.0, 2.907, 6.1665]]}, "structure_after_relaxing_A": {"symbols": ["O", "O", "O", "O", "O", "O", "O", "O", "O", "O", "O", "O", "Hf", "Hf", "Hf", "Hf", "Pb", "Pb", "Pb", "Pb"], "cell": [[5.814, 0.0, 0.0], [0.0, 5.814, 0.0], [0.0, 0.0, 8.213996]], "positions": [[1.283316, 1.622323, 7.927614], [4.190316, 1.284677, 0.286381], [1.623684, 4.529323, 7.927614], [4.530684, 4.191677, 0.286381], [0.377226, 0.03562, 2.053499], [2.529774, 2.94262, 2.053499], [1.283316, 1.622323, 4.393379], [4.190316, 1.284677, 3.820616], [1.623684, 4.529323, 4.393379], [4.530684, 4.191677, 3.820616], [5.436774, -0.03562, 6.160497], [3.284226, 2.87138, 6.160497], [0.0, -0.0, 0.0], [2.907, 2.907, 0.0], [0.0, -0.0, 4.106998], [2.907, 2.907, 4.106998], [2.946276, -0.061024, 2.053499], [-0.039276, 2.845976, 2.053499], [2.867724, 0.061024, 6.160497], [0.039276, 2.968024, 6.160497]]}}, {"material": "Ba₀.₅Sr₀.₅Sn₀.₅Ti₀.₅O₃", "is_an_ordered_model_of_an_alloy": true, "strains_along_the_cell_vectors_in_the_plane_percent": [2.29, 2.29], "principal_strains_in_the_plane_percent": [2.29, 2.29], "strain_along_the_growth_percent": -1.3, "mean_bonds_A": {"Sn–O": 2.077, "Ti–O": 1.986}, "mean_B_O_B_angles_degrees": {"in the plane": 178.1, "across the plane": 179.8}, "electronic_permittivity_r2scan": 4.74, "share_of_exact_exchange": 0.211, "orbitals_of_the_edges_r2scan": {"valence": {"O 2p": 0.999}, "conduction": {"O 2p": 0.096, "Ti 3d": 0.857, "Ba 6s": 0.015, "Sr 5s": 0.026}}, "gap_eV": {"r²SCAN": 3.26, "HSE06": 4.417, "dielectric-dependent hybrid": 4.793, "that hybrid with spin–orbit coupling": 4.789}, "structure_before_relaxing_A": {"symbols": ["O", "O", "O", "O", "O", "O", "O", "O", "O", "O", "O", "O", "Sn", "Ti", "Ti", "Sn", "Ba", "Sr", "Ba", "Sr"], "cell": [[5.814, 0.0, 0.0], [0.0, 5.814, 0.0], [0.0, 0.0, 7.930662]], "positions": [[1.30815, 1.59885, -0.198252], [4.21515, 1.30815, 0.198252], [1.59885, 4.50585, -0.198252], [4.50585, 4.21515, 0.198252], [0.290722, 0.0, 1.982666], [2.616278, 2.907, 1.982666], [1.30815, 1.59885, 4.163583], [4.21515, 1.30815, 3.76708], [1.59885, 4.50585, 4.163583], [4.50585, 4.21515, 3.76708], [-0.290722, 0.0, 5.947997], [3.197722, 2.907, 5.947997], [0.0, 0.0, 0.0], [2.907, 2.907, 0.0], [0.0, 0.0, 3.965331], [2.907, 2.907, 3.965331], [2.907, 0.0, 1.982666], [0.0, 2.907, 1.982666], [2.907, 0.0, 5.947997], [0.0, 2.907, 5.947997]]}, "structure_after_relaxing_A": {"symbols": ["O", "O", "O", "O", "O", "O", "O", "O", "O", "O", "O", "O", "Sn", "Ti", "Ti", "Sn", "Ba", "Sr", "Ba", "Sr"], "cell": [[5.814, 0.0, 0.0], [0.0, 5.814, 0.0], [0.000764, 0.00024, 7.934231]], "positions": [[1.461208, 1.508027, 7.932017], [4.353935, 1.507992, 0.001569], [1.460829, 4.306248, 7.932662], [4.353555, 4.306213, 0.002213], [0.002437, 0.000619, 2.034051], [2.903867, 2.90687, 1.933041], [1.398979, 1.447285, 3.969324], [4.415536, 1.447171, 3.965528], [1.399228, 4.367069, 3.968702], [4.415784, 4.366956, 3.964907], [5.812327, -0.000379, 5.900179], [2.910897, 2.90737, 6.001189], [-0.0, 0.0, -0.0], [2.907, 2.907, -0.0], [0.000382, 0.00012, 3.967115], [2.907382, 2.90712, 3.967115], [2.907195, 0.000235, 1.984143], [0.000612, 2.906752, 1.982864], [2.907568, 5e-06, 5.950087], [0.000152, 2.907489, 5.951366]]}}], "superlattice": {"thicknesses_A": {"Ba₀.₅Sr₀.₅Sn₀.₅Ti₀.₅O₃": 21.8, "PbHfO₃": 26.7}, "atoms_held": [1, 3, 6, 8, 11, 14, 17, 20, 23, 26, 29, 31, 34, 36, 39, 42, 45, 48, 51, 53, 56, 59, 63, 66, 70, 73, 76, 79, 82, 85, 89, 92, 95, 98, 102, 105, 108, 111, 115, 118], "structure_before_relaxing_A": {"symbols": ["O", "O", "O", "O", "O", "O", "O", "O", "O", "O", "O", "O", "O", "O", "O", "O", "O", "O", "O", "O", "O", "O", "O", "O", "O", "O", "O", "O", "O", "O", "O", "O", "O", "Sn", "Sn", "Sn", "Ti", "Ti", "Ti", "Ti", "Ti", "Sn", "Sn", "Sn", "Ba", "Ba", "Ba", "Sr", "Sr", "Sr", "Ba", "Ba", "Sr", "Sr", "Sr", "O", "O", "O", "O", "O", "O", "O", "O", "O", "O", "O", "O", "O", "O", "O", "O", "O", "O", "O", "O", "O", "O", "O", "O", "O", "O", "O", "O", "O", "O", "O", "O", "O", "O", "O", "O", "O", "O", "O", "Hf", "Hf", "Hf", "Hf", "Hf", "Hf", "Hf", "Hf", "Hf", "Hf", "Hf", "Hf", "Hf", "Pb", "Pb", "Pb", "Pb", "Pb", "Pb", "Pb", "Pb", "Pb", "Pb", "Pb", "Pb", "Pb"], "cell": [[5.814, 0.0, 0.0], [0.0, 5.814, 0.0], [0.002101, 0.00066, 48.514622]], "positions": [[1.462545, 1.508447, 48.512409], [1.461208, 1.508027, 7.932017], [1.461972, 1.508267, 15.866248], [4.354699, 1.508232, 7.9358], [4.355463, 1.508472, 15.870031], [1.462166, 4.306668, 48.513054], [1.460829, 4.306248, 7.932662], [1.461593, 4.306488, 15.866893], [4.354319, 4.306453, 7.936444], [4.355083, 4.306693, 15.870675], [0.002437, 0.000619, 2.034051], [0.003201, 0.000859, 9.968282], [0.003965, 0.001099, 17.902513], [2.903867, 2.90687, 1.933041], [2.904631, 2.90711, 9.867272], [2.905395, 2.90735, 17.801503], [1.398979, 1.447285, 3.969324], [1.399743, 1.447525, 11.903555], [1.400507, 1.447765, 19.837786], [4.415536, 1.447171, 3.965528], [4.4163, 1.447411, 11.899759], [4.417064, 1.447651, 19.83399], [1.399228, 4.367069, 3.968702], [1.399992, 4.367309, 11.902933], [1.400756, 4.367549, 19.837164], [4.415784, 4.366956, 3.964907], [4.416548, 4.367196, 11.899138], [4.417312, 4.367436, 19.833369], [5.812327, 5.813621, 5.900179], [5.813091, 5.813861, 13.83441], [2.910897, 2.90737, 6.001189], [2.911661, 2.90761, 13.93542], [2.912425, 2.90785, 21.869651], [0.0, -0.0, 0.0], [0.000764, 0.00024, 7.934231], [0.001528, 0.00048, 15.868462], [2.907764, 2.90724, 7.934231], [2.908528, 2.90748, 15.868462], [0.000382, 0.00012, 3.967115], [0.001146, 0.00036, 11.901346], [0.00191, 0.0006, 19.835577], [2.907382, 2.90712, 3.967115], [2.908146, 2.90736, 11.901346], [2.90891, 2.9076, 19.835577], [2.907195, 0.000235, 1.984143], [2.907959, 0.000475, 9.918374], [2.908723, 0.000715, 17.852605], [0.000612, 2.906752, 1.982864], [0.001376, 2.906992, 9.917095], [0.00214, 2.907232, 17.851326], [2.907568, 5.814005, 5.950087], [2.908332, 0.000245, 13.884318], [5.814152, 2.907489, 5.951366], [0.000916, 2.907729, 13.885597], [0.00168, 2.907969, 21.819828], [1.285417, 1.622983, 23.586252], [1.285417, 1.622983, 31.800248], [1.285417, 1.622983, 40.014244], [4.192417, 1.285337, 24.159015], [4.192417, 1.285337, 32.373011], [4.192417, 1.285337, 40.587007], [4.190316, 1.284677, 0.286381], [1.625785, 4.529983, 23.586252], [1.625785, 4.529983, 31.800248], [1.625785, 4.529983, 40.014244], [4.532785, 4.192337, 24.159015], [4.532785, 4.192337, 32.373011], [4.532785, 4.192337, 40.587007], [4.530684, 4.191677, 0.286381], [0.379327, 0.03628, 25.926133], [0.379327, 0.03628, 34.140129], [0.379327, 0.03628, 42.354125], [2.531875, 2.94328, 25.926133], [2.531875, 2.94328, 34.140129], [2.531875, 2.94328, 42.354125], [1.285417, 1.622983, 28.266013], [1.285417, 1.622983, 36.480009], [1.285417, 1.622983, 44.694005], [4.192417, 1.285337, 27.69325], [4.192417, 1.285337, 35.907246], [4.192417, 1.285337, 44.121242], [1.625785, 4.529983, 28.266013], [1.625785, 4.529983, 36.480009], [1.625785, 4.529983, 44.694005], [4.532785, 4.192337, 27.69325], [4.532785, 4.192337, 35.907246], [4.532785, 4.192337, 44.121242], [5.438875, 5.77904, 21.819135], [5.438875, 5.77904, 30.033131], [5.438875, 5.77904, 38.247127], [5.438875, 5.77904, 46.461123], [3.286327, 2.87204, 30.033131], [3.286327, 2.87204, 38.247127], [3.286327, 2.87204, 46.461123], [0.002101, 0.00066, 23.872634], [0.002101, 0.00066, 32.08663], [0.002101, 0.00066, 40.300626], [2.909101, 2.90766, 23.872634], [2.909101, 2.90766, 32.08663], [2.909101, 2.90766, 40.300626], [2.907, 2.907, 0.0], [0.002101, 0.00066, 27.979632], [0.002101, 0.00066, 36.193628], [0.002101, 0.00066, 44.407624], [2.909101, 2.90766, 27.979632], [2.909101, 2.90766, 36.193628], [2.909101, 2.90766, 44.407624], [2.948377, 5.753636, 25.926133], [2.948377, 5.753636, 34.140129], [2.948377, 5.753636, 42.354125], [5.776825, 2.846636, 25.926133], [5.776825, 2.846636, 34.140129], [5.776825, 2.846636, 42.354125], [2.869825, 0.061684, 21.819135], [2.869825, 0.061684, 30.033131], [2.869825, 0.061684, 38.247127], [2.869825, 0.061684, 46.461123], [0.041377, 2.968684, 30.033131], [0.041377, 2.968684, 38.247127], [0.041377, 2.968684, 46.461123]]}, "structure_after_relaxing_A": {"symbols": ["O", "O", "O", "O", "O", "O", "O", "O", "O", "O", "O", "O", "O", "O", "O", "O", "O", "O", "O", "O", "O", "O", "O", "O", "O", "O", "O", "O", "O", "O", "O", "O", "O", "Sn", "Sn", "Sn", "Ti", "Ti", "Ti", "Ti", "Ti", "Sn", "Sn", "Sn", "Ba", "Ba", "Ba", "Sr", "Sr", "Sr", "Ba", "Ba", "Sr", "Sr", "Sr", "O", "O", "O", "O", "O", "O", "O", "O", "O", "O", "O", "O", "O", "O", "O", "O", "O", "O", "O", "O", "O", "O", "O", "O", "O", "O", "O", "O", "O", "O", "O", "O", "O", "O", "O", "O", "O", "O", "O", "Hf", "Hf", "Hf", "Hf", "Hf", "Hf", "Hf", "Hf", "Hf", "Hf", "Hf", "Hf", "Hf", "Pb", "Pb", "Pb", "Pb", "Pb", "Pb", "Pb", "Pb", "Pb", "Pb", "Pb", "Pb", "Pb"], "cell": [[5.814, 0.0, 0.0], [0.0, 5.814, 0.0], [0.002101, 0.00066, 48.514622]], "positions": [[1.333684, 1.571728, 48.360034], [1.461208, 1.508027, 7.932017], [1.463286, 1.509593, 15.828194], [4.354699, 1.508232, 7.9358], [4.357847, 1.51226, 15.90981], [1.590863, 4.508849, 48.307731], [1.460829, 4.306248, 7.932662], [1.459476, 4.300124, 15.827396], [4.354319, 4.306453, 7.936444], [4.35388, 4.304464, 15.905938], [0.130093, 0.034966, 2.04444], [0.003201, 0.000859, 9.968282], [0.130581, -0.008088, 17.898603], [2.686444, 2.918969, 1.988276], [2.904631, 2.90711, 9.867272], [2.79221, 2.909242, 17.811392], [1.390693, 1.436778, 4.063525], [1.399743, 1.447525, 11.903555], [1.436002, 1.458434, 19.973519], [4.4058, 1.460642, 3.920105], [4.4163, 1.447411, 11.899759], [4.462721, 1.452972, 19.692022], [1.370645, 4.362227, 4.053547], [1.399992, 4.367309, 11.902933], [1.494693, 4.396662, 20.005006], [4.396267, 4.370289, 3.915855], [4.416548, 4.367196, 11.899138], [4.488963, 4.348847, 19.686448], [5.758631, 5.815893, 5.909158], [5.813091, 5.813861, 13.83441], [2.951175, 2.912532, 6.013065], [2.911661, 2.90761, 13.93542], [3.236901, 2.930817, 21.831414], [-0.009164, 0.011131, -0.032343], [0.000764, 0.00024, 7.934231], [-0.003781, 0.000732, 15.872907], [2.907764, 2.90724, 7.934231], [2.880264, 2.907434, 15.867864], [0.027867, -0.012163, 3.970893], [0.001146, 0.00036, 11.901346], [-0.110545, 0.023565, 19.84645], [2.894689, 2.901715, 3.991279], [2.908146, 2.90736, 11.901346], [2.928676, 2.90247, 19.846988], [2.918045, -0.021795, 2.018404], [2.907959, 0.000475, 9.918374], [2.876514, -0.003028, 17.861021], [0.003717, 2.862868, 2.081337], [0.001376, 2.906992, 9.917095], [0.010501, 2.913605, 17.804108], [2.915629, 5.813217, 5.96205], [2.908332, 0.000245, 13.884318], [5.79563, 2.898427, 5.973928], [0.000916, 2.907729, 13.885597], [-0.013358, 2.974018, 21.74529], [1.273339, 1.614416, 23.598147], [1.285417, 1.622983, 31.800248], [1.302524, 1.607188, 40.022817], [4.201858, 1.292368, 24.110492], [4.192417, 1.285337, 32.373011], [4.201771, 1.294182, 40.564101], [4.289187, 1.371291, 0.108797], [1.603931, 4.509692, 23.595741], [1.625785, 4.529983, 31.800248], [1.624576, 4.526191, 40.001754], [4.558305, 4.155581, 24.052131], [4.532785, 4.192337, 32.373011], [4.533907, 4.192398, 40.558237], [4.539674, 4.20826, 0.196101], [0.3661, -0.111607, 25.908006], [0.379327, 0.03628, 34.140129], [0.368502, -0.107941, 42.342423], [2.583047, 3.058946, 25.915943], [2.531875, 2.94328, 34.140129], [2.577328, 3.049105, 42.339734], [1.286101, 1.616845, 28.221078], [1.285417, 1.622983, 36.480009], [1.280891, 1.629236, 44.617051], [4.184132, 1.275591, 27.719396], [4.192417, 1.285337, 35.907246], [4.178732, 1.265769, 44.187692], [1.649549, 4.549579, 28.24126], [1.625785, 4.529983, 36.480009], [1.680438, 4.575396, 44.613913], [4.553801, 4.167868, 27.702622], [4.532785, 4.192337, 35.907246], [4.571606, 4.160928, 44.135962], [5.695059, 5.78012, 21.762238], [5.46605, 5.708265, 30.024154], [5.438875, 5.77904, 38.247127], [5.532966, 5.629247, 46.442198], [3.283752, 2.955581, 30.029235], [3.286327, 2.87204, 38.247127], [3.237197, 3.082963, 46.423453], [-0.042328, 0.017838, 23.859783], [0.002101, 0.00066, 32.08663], [-0.0113, 0.023597, 40.286645], [2.882163, 2.866864, 23.854796], [2.909101, 2.90766, 32.08663], [2.91298, 2.893831, 40.281215], [2.921621, 2.881438, -0.052654], [-0.021772, 0.024823, 27.971337], [0.002101, 0.00066, 36.193628], [0.002689, 0.035382, 44.384234], [2.90631, 2.878233, 27.979824], [2.909101, 2.90766, 36.193628], [2.887304, 2.865888, 44.376261], [2.842496, 5.630116, 25.912116], [2.948377, 5.753636, 34.140129], [2.8802, 5.647997, 42.353664], [5.739804, 2.98799, 25.880347], [5.776825, 2.846636, 34.140129], [5.75531, 3.003192, 42.345662], [2.603513, -0.046242, 21.753844], [2.842399, -0.019485, 30.017252], [2.869825, 0.061684, 38.247127], [2.850454, -0.130155, 46.419964], [0.011673, 3.026533, 30.018705], [0.041377, 2.968684, 38.247127], [-0.080225, 3.09423, 46.511286]]}}, "run_times": ["r²SCAN relaxation of a strained layer in the DFT code, 4 runs (20 atoms): 68 to 125 s each on 16 vCPUs (AMD EPYC, Intel Xeon).", "r²SCAN bands and permittivity of a strained layer in the DFT code, 2 runs (20 atoms): 128 to 149 s each on 16 vCPUs (Intel Xeon).", "r²SCAN, HSE06, dielectric-dependent hybrid and spin–orbit levels of a strained layer in the DFT code, 2 runs (20 atoms): 195 to 230 s each on 16 vCPUs (AMD EPYC, Intel Xeon).", "r²SCAN relaxation of the superlattice (120 atoms): 598 s on 16 vCPUs (Intel Xeon)."]}